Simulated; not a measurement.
{"formula": "Ba4AlNbO8", "space_group": "Cmmm", "property": "electric field gradients and quadrupole couplings", "method": {"name": "r²SCAN", "program": "dft", "known_error": "In our tests on 74 crystals, 83 quadrupole couplings of various elements lay typically 10% from the measured ones, and within 25% four times in five, though small ones can be far off."}, "notes": ["The gradients are for atoms at rest. Vzz is the tensor's principal value of largest size. A coupling is the size of eQVzz/h, for the isotope's tabulated quadrupole moment Q (Stone, IAEA, INDC(NDS)-0833, 2021). A site's number counts its element's sites in the structure's order.", "The remaining notes are on the crystal's structure and ground state.", "In a wide-gap oxide of Ti, V, Nb, Ta, Mo or W, the gap in r²SCAN is typically 0 to 15% below the measured edge of absorption, by our tests."], "values": {"sites": {"Ba1": {"Vzz_1e21_V_per_m2": 3.35, "asymmetry": 0.38, "isotope": "137Ba", "quadrupole_coupling_size_MHz": 19.1, "highest_NQR_line_MHz": 9.8}, "Ba2": {"Vzz_1e21_V_per_m2": 3.5, "asymmetry": 0.68, "isotope": "137Ba", "quadrupole_coupling_size_MHz": 20.0, "highest_NQR_line_MHz": 10.7}, "Al": {"Vzz_1e21_V_per_m2": -2.97, "asymmetry": 0.01, "Vzz_axis": "along b (towards a neighbouring O)", "isotope": "27Al", "quadrupole_coupling_size_MHz": 10.5, "highest_NQR_line_MHz": 3.16}, "Nb": {"Vzz_1e21_V_per_m2": -1.03, "asymmetry": 0.05, "isotope": "93Nb", "quadrupole_coupling_size_MHz": 7.99, "highest_NQR_line_MHz": 1.33}, "O1": {"Vzz_1e21_V_per_m2": 2.46, "asymmetry": 0.04, "isotope": "17O", "quadrupole_coupling_size_MHz": 1.52, "highest_NQR_line_MHz": 0.457}, "O2": {"Vzz_1e21_V_per_m2": -0.2, "asymmetry": 0.69, "isotope": "17O", "quadrupole_coupling_size_MHz": 0.124, "highest_NQR_line_MHz": 0.035}, "O3": {"Vzz_1e21_V_per_m2": 2.03, "asymmetry": 0.18, "isotope": "17O", "quadrupole_coupling_size_MHz": 1.25, "highest_NQR_line_MHz": 0.374}}}, "structure": {"cell": {"a": 5.666, "b": 13.356, "c": 5.657}, "sites": [["Ba", "4i", 0, 0.3518, 0], ["Ba", "4j", 0, 0.1442, 0.5], ["Al", "2a", 0, 0, 0], ["Nb", "2c", 0.5, 0, 0.5], ["O", "4i", 0, 0.1443, 0], ["O", "4j", 0, 0.349, 0.5], ["O", "8o", 0.2504, 0, 0.2502]], "relaxed_in": "r²SCAN", "starting_structure": "a calculated one, made by putting other elements into a structure from the Materials Project or the Crystallography Open Database and relaxing it with the learned potential PET-OMat"}, "ground_state": {"method": "r²SCAN", "program": "dft", "energy_above_hull_meV_per_atom": 20, "magnetic_order": "none"}, "notes_on_the_results": {"notes": ["By Löwdin's projections, Al's p orbital along the axis of Vzz holds 0.46 electrons, and the two across it 0.44 each on average. These counts move charge from anions to cations, so they compare only between sites with like neighbours, and to about 0.03 electron. In our tests an imbalance of under 0.2 electron followed the gradient poorly.", "The remaining notes are on the crystal's structure and ground state.", "The crystal lies 20 meV per atom above another structure of this formula, one built by analogy with a form of Sr₄AlNbO₈, in space group P2_1/c."]}, "run_times": {"this_property": ["r²SCAN single point with electric field gradients (14 atoms, 200 k-points): 12 s on 4 vCPUs (AMD EPYC).", "r²SCAN single point (14 atoms, 200 k-points): 17 s on 4 vCPUs (AMD EPYC).", "Together these used 1.9 vCPU-minutes."]}}